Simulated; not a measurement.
{"formula": "Zn2InGaO5", "space_group": "P6_3/mmc", "property": "surface energy and band edges", "of": {"face": "(1 0 -1 0)", "termination": "Zn2O3, with In2Ga2O4 at 0.95 Å beneath it as cut"}, "method": {"name": "r²SCAN on a slab, with HSE06 for the band edges that are marked so", "program": "dft", "known_error": "In our tests on ten faces, ionisation energies were on average 0.4 eV off in HSE06 and 0.8 in r²SCAN, and up to 1.1 and 1.7 too low (MgO), and seven faces' affinities 0.3 and 0.4 eV off on average, and up to 0.9 and 1.2; the surface energy is untested."}, "notes": ["The band edges are the crystal's own, and leave out the face's states in the gap.", "The cut breaks 5.4 In–O (2.19 Å), 5.4 Zn–O (2.00 Å) and 2.7 Ga–O (1.91 Å) bonds per nm², for the two new faces together.", "The slab is bare and stoichiometric. A learned potential (PET-OMat) chose its cut and starting positions, from which r²SCAN relaxed it, with its middle held. A reconstruction may have been missed.", "The remaining notes are on the crystal's structure and ground state.", "The gap of an oxide of Zn, Cd, In or tetravalent Sn in r²SCAN is often half the real one."], "structure": {"cell": {"a": 3.3, "c": 22.372}, "sites": [["Zn", "4f", "1/3", "2/3", 0.1357], ["In", "2a", 0, 0, 0], ["Ga", "2b", 0, 0, 0.25], ["O", "2c", "1/3", "2/3", 0.25], ["O", "4e", 0, 0, 0.1623], ["O", "4f", "1/3", "2/3", 0.0482]], "relaxed_in": "r²SCAN", "starting_structure": "a calculated one from the Materials Project", "slab": {"atoms": 108, "thickness_A": 17.1, "surface_cell": {"a": 3.3, "b": 22.37, "gamma": 90.0}}}, "values": {"surface_energy_J_per_m2": 1.09, "ionisation_energy_eV": 6.4, "electron_affinity_eV": 4.58, "ionisation_energy_hse06_eV": 7.23, "electron_affinity_hse06_eV": 4.17, "gap_at_face_eV": 1.68, "filled_surface_states_above_valence_top_eV": 0.14, "tensile_surface_stress_averaged_over_directions_N_per_m": 0.9, "outer_atoms_move_out_from_slab_middle_A": {"Zn": -0.33, "O": -0.05}}, "ground_state": {"method": "r²SCAN", "program": "dft", "energy_above_hull_meV_per_atom": 16, "magnetic_order": "none"}, "run_times": {"this_property": ["The learned potential PET-OMat, first guess at the structure, which DFT may not use (18 atoms): 11 s on 4 vCPUs (AMD EPYC).", "The learned potential PET-OMat, screening and relaxations of candidate slabs, 5 runs: from 55 s (at most 128 atoms, 1 face) to 4.7 min (at most 200 atoms, 5 faces) on 16 vCPUs, summing to 14 min.", "r²SCAN relaxation in a fixed cell, 6 runs (cell with vacuum): from 32 s (72 atoms, 5 k-points, 5 steps) to 1.9 min (198 atoms, 3 k-points, 5 steps) on 16 vCPUs, summing to 5.9 min.", "r²SCAN single point, 6 runs: from 12 s (18 atoms, 60 k-points) to 62 s (72 atoms, 4 k-points, cell with vacuum) on 4 vCPUs, summing to 3.4 min.", "r²SCAN single point, 12 runs: from 25 s (72 atoms, 7 k-points, cell with vacuum) to 8.0 min (108 atoms, 51 k-points, cell with vacuum) on 16 vCPUs (AMD EPYC), summing to 24 min.", "r²SCAN single point with band energies, 3 runs (cell with vacuum): from 79 s (108 atoms, 7 k-points, bands at 16 k-points) to 3.4 min (198 atoms, 4 k-points, bands at 13 k-points) on 16 vCPUs (AMD EPYC), summing to 6.2 min.", "r²SCAN single point with band energies (18 atoms, 49 k-points, bands at 1 k-point): 12 s on 4 vCPUs (AMD EPYC).", "HSE06 single point with band energies (18 atoms, 49 k-points, bands at 3 k-points): 29 s on 16 vCPUs (AMD EPYC).", "HSE06 single point (72 atoms, 4 k-points, cell with vacuum): 18 min on 16 vCPUs (AMD EPYC).", "HSE06 single point (126 atoms, 3 k-points, cell with vacuum): 38 min on 32 vCPUs (Intel Xeon).", "HSE06 single point, unfinished (72 atoms, 4 k-points, cell with vacuum): 6.7 h on 16 vCPUs (AMD EPYC).", "Together these used 146 vCPU-hours.", "These runs were for 5 cuts of its faces together."]}}